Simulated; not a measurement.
{"formula": "Sr2FeAs2O6", "space_group": "C2/m", "property": "effective masses", "method": {"name": "r²SCAN+U without spin–orbit coupling or phonons, as the bare bands' conductivity masses, averaged over each edge's carriers at 300 K", "program": "The DFT code and BoltzTraP2 26.3.1"}, "notes": ["A carrier's mass is the harmonic mean over directions.", "The distance to the next band is the least at one k-point, among the states within 0.1 eV of the edge.", "A density-of-states mass is that of one band with both spins which would hold as many carriers.", "The moments are held in their order, which a real crystal may have lost at 300 K. Another order, even of nearly the same energy, can halve or double a heavy mass.", "Values are capped at 50 mₑ. A heavier mass is only rough, and the interpolation's noise can make it far too light.", "These masses can depend strongly on the U, and with the same U two codes differed by a quarter in one of our tests. Real carriers in such a crystal may hop as small polarons, which are left out.", "Coordinates of k are in the reciprocal axes of the conventional cell.", "The remaining notes are on the crystal's structure and ground state.", "In our tests on oxides, the gap in r²SCAN with a U missed measured ones by 0.5 eV on average, and was about as often too wide as too narrow.", "r²SCAN+U can choose the wrong magnetic order, or give one to a crystal that really has none."], "caution": "Some of these results are doubtful; see the notes after them.", "values": {"electron_mass_mₑ": 0.87, "electron_masses_by_direction_mₑ": {"along b": 0.51, "at 8° from [10−1]": 1.1, "at 6° from [101]": 1.8}, "electron_density_of_states_mass_mₑ": 1.0, "effective_density_of_conduction_states_at_300_K_per_cm3": 2.6e+19, "conduction_bottom_at": "zone-boundary point k = (0.5, 0.5, 0)", "distance_to_the_next_conduction_band_of_its_spin_eV": 0.6, "distance_to_the_conduction_bottom_of_the_other_spin_eV": 0.39, "hole_mass_mₑ": 15, "hole_masses_by_direction_mₑ": {"along b": 6.1, "along c": 40, "normal to the bc plane": "over 50"}, "hole_density_of_states_mass_mₑ": 11, "effective_density_of_valence_states_at_300_K_per_cm3": 9.7e+20, "valence_top_at": "near k = (0.02, 0.42, 0.49)", "distance_to_the_next_valence_band_of_its_spin_eV": 0.59, "distance_to_the_valence_top_of_the_other_spin_eV": 0.38}, "structure": {"cell": {"a": 8.45, "b": 5.856, "c": 6.767, "beta": 110.25}, "sites": [["Sr", "4i", 0.207, 0, 0.6463], ["Fe", "2a", 0, 0, 0], ["As", "4i", 0.396, 0, 0.2651], ["O", "4i", 0.2458, 0, 0.0159], ["O", "8j", 0.0302, 0.2603, 0.271]], "relaxed_in": "r²SCAN+U (U = 2.5 eV on Fe)", "starting_structure": "a calculated one from the Alexandria database"}, "ground_state": {"method": "r²SCAN+U", "program": "dft", "energy_above_hull_meV_per_atom": 157, "magnetic_order": "ferromagnetic", "kind_of_order_is_decided_in_this_method": false}, "notes_on_the_results": {"notes": ["Holes, whose edge lies at a point near k = (0.02, 0.42, 0.49): 6.09 mₑ along b, 40.0 along c and 66 normal to the bc plane, with a harmonic mean of 14.7. Their density-of-states mass, that of one band with both spins which would hold as many carriers as all their valleys do, is 11.4 mₑ. At the edge's own wavevector, the next band of its spin lies 0.99 eV lower. Among the states within 0.1 eV of the edge, that vertical distance falls to about 0.59 eV. The other spin's edge lies about 0.38 eV lower.", "The remaining notes are on the crystal's structure and ground state.", "The magnetic order is undecided, since the lowest states are too close to rank with confidence.", "The gap depends on the order: in r²SCAN+U and on the same k-points, another state, with opposed spins and no net moment, has a gap that is 0.14 eV wider."], "on_the_method": {"known_error": "We have no test on magnets or on bands as narrow as its holes', whose masses depend strongly on the functional and the U, and whose real carriers often hop as small polarons."}}, "run_times": {"this_property": ["r²SCAN+U single point with band energies, 6 runs (11 atoms, 324 k-points, spin-polarised): from 16 s (bands at 1 k-point) to 26 s (bands at 320 k-points) on 16 vCPUs (AMD EPYC), summing to 2.1 min.", "BoltzTraP2, band interpolation and Boltzmann transport (11 atoms, 5 bands, 642 irreducible k-points): 12 s on 4 vCPUs (AMD EPYC).", "Together these used 35 vCPU-minutes."]}}